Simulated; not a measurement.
{"formula": "Sc4Pd2Ag", "space_group": "R-3m", "property": "Bader charges", "method": {"name": "r²SCAN, with Bader's analysis of the density", "program": "our DFT code", "known_error": "In our tests on over 100 crystals, our DFT code's and VASP's mean charges of an element differed by 0.01 e in the median, and by about 0.3 e at most, in perchlorates, where our DFT code's match a calculation with all the electrons."}, "notes": ["Sites are numbered by element in the order of the structure's list, and are given only where an element's atoms differ by 0.05 e or more.", "A Bader charge is not an oxidation state: in a salt it's usually smaller, and in an alloy it also counts how the atoms share the space.", "Our own script averages the atoms' charges, and gives any maximum of the density on a bond between two like atoms of a non-metal or metalloid to those atoms.", "Electrons between the atoms, as in an electride, count as an atom's unless the density has a maximum there."], "structure": {"cell": {"a": 4.68, "c": 22.389}, "sites": [["Sc", "6c", 0, 0, 0.1298], ["Sc", "6c", 0, 0, 0.3816], ["Pd", "6c", 0, 0, 0.2532], ["Ag", "3a", 0, 0, 0]], "relaxed_in": "r²SCAN", "starting_structure": "a calculated one from the Alexandria database"}, "values": {"mean_charges_e": {"Sc": 1.49, "Pd": -2.34, "Ag": -1.29}, "charges_of_unlike_sites_e": {"Sc1": 1.44, "Sc2": 1.54}, "mean_basin_volumes_Å3": {"Sc": 12.8, "Pd": 33.2, "Ag": 24.1}}, "ground_state": {"method": "r²SCAN", "program": "our DFT code", "energy_above_hull_meV_per_atom": 84, "magnetic_order": "none"}, "run_times": {"this_property": ["Our DFT code, r²SCAN single point with Bader charges (7 atoms, 784 k-points): 29 s on 4 vCPUs (Intel Xeon)."]}}